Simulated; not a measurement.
{"film": "amorphous In–Ga–Zn oxide (In:Ga:Zn = 3:1:2)", "defect": "two H in an oxygen vacancy", "series": "Pairs of H in oxygen vacancies in amorphous In–Ga–Zn oxide (In:Ga:Zn = 3:1:2), from site to site", "method": "Plane-wave PAW DFT in our DFT code, at the one k-point (¼, ¼, ¼) and at the film's own fixed lattice. r²SCAN found the structures, with the middle of a smooth cutoff at 330 eV in the searches and then at 540 eV. HSE06, DD-PBE0 and HISS are single points at those structures, at 510 eV. DD-PBE0 has 1/ε∞ = 0.26 of exact exchange, by the film's calculated ε∞, and HISS is a double range-separated hybrid. An even number of electrons was relaxed without spin, and then tested for a lower magnetic state in r²SCAN, but in the hybrids only at saddles with a narrow gap. \"HSE06, relaxed\" is no single point, but has each structure converged again in HSE06. At each charge DFT relaxed starting structures about the site, and for a full shell that stayed there a learned potential proposed more. The lowest form at the site was taken, which needn't be the lowest in the cell. Where hops were searched, it then settled, step by step, into any lower minimum that it reaches with its electrons kept, either over less than 0.2 eV or, if that minimum is no hop away, by a way no higher than its lowest hop. Values are for the settled form unless they say otherwise. At charge 0 only forms with both H on metals were searched, and others may lie lower. At +2, which was searched less widely, the pair is H₂, or one H on metal with a hydroxyl near it. A formation energy has the Fermi level at the conduction edge, counts O from ½O₂ and H from ½H₂ at rest, and has Kumagai and Oba's correction for a charge's images. A level (q/q′) is the Fermi level at which those charges tie. Levels are counted from the same method's conduction edge in the perfect cell, with its atoms at rest, so a negative one is in the gap and a positive one in the band. That edge is at Γ, from a 2×2×2 mesh. Electrons that spread over more than a quarter of the atoms are the band's, and give no value. Atoms' shares and charges, lengths and harmonic wavenumbers are r²SCAN's. A free energy adds the ideal gas and three modes for each atom that comes or goes, and no other change in the film's vibrations or edges. To see whether the glass itself had relaxed, each full shell's form was undone, with any missing O put back in the best of up to 25 holes. A form one hop away wasn't, and may include such a gain. It's the end of one of the lowest few hops, and others may end lower. In, Ga and Zn count as bonded to O within 2.65, 2.35 and 2.5 Å, and to H within 2.45, 2.2 and 2.25. A bond to O is broken or made if it passes that by 0.15 Å on both sides. Coordinates are in Å from the O, the vacant site, the H or the middle of two H.", "film's_making": "The film is modelled by 7 cubic, periodic and stoichiometric cells of 168 atoms, with no surface and no hydrogen of their own. A learned potential cooled each from a melt, at 10 K/ps from 1,900 to 700 K, at no pressure. 1 more of this film's cells was dropped for beginning to crystallise. r²SCAN relaxed the cells to zero pressure, though a cube keeps a shear stress of about 1 GPa, and aged them: it put a vacancy (neutral, and +2) or a proton at each O, or a hydride beside each metal atom, relaxed, undid that and relaxed again, and kept any form that was over 0.04 eV lower with no O–O or metal–metal bond. A wider search can still find lower ones. A sputtered or ALD film isn't made so, and its structure may differ.", "known_errors": "At 34 sites r²SCAN's search was repeated with twice the effort and another seed. Of their 60 forms, 49 kept their energy within 0.05 eV. Seven came out lower, by up to 0.4 eV (about 30% of r²SCAN's gap), and four higher, by up to 0.75. Forms in five compositions were relaxed again in cells eight times as large, in r²SCAN at the lower cutoff and with no new search. Some bare vacancies then gave their electrons to the band, and fell by 0.4 to 1.5 eV (30% of r²SCAN's gap or more), so the small cell can hold forms that a film wouldn't. They were all three neutral ones whose filled level lay within 0.3 eV of the conduction edge, three of 13 from there to 0.7, and seven of nine at +1 within 0.6, but none of 13 deeper forms. With electrons kept at the defect, 39 levels moved by 0.05 eV (root mean square; 4% of that gap), and 81 formation energies by 0.06, but 20 others, in which more than five atoms move over 0.5 Å, by 0.18 (15%). At the same structures, 16 r²SCAN levels differed in VASP by 0.04 eV, and 40 formation energies by 0.07 (root mean squares; 3 and 5% of the gap). From each method's conduction edge, 29 levels lay on average 0.57 eV higher in r²SCAN than in the RPA with G₀W₀'s edge, and 0.40 higher in HSE06 (19 and 14% of G₀W₀'s gap). DD-PBE0's and HISS's differed from the RPA's by 2 and 5% of it (root mean squares), though their gaps are 17% wider.", "lab_check": "We found no measured thermodynamic level or formation energy of this defect in an amorphous film, so those and their trends with composition are unchecked. HSE06's gap of amorphous InGaZnO₄ is 21% under measured ones, and DD-PBE0's and HISS's are 8 to 9% over.", "cell": {"atoms": "In36 Ga12 Zn24 O96", "side_Å": 13.01, "film's_density_g/cm³": 6.19}, "site": "cell 5, site 86 (In4), an O that was chosen at random, apart from its cell's others", "that_O_in_the_perfect_film": {"its_metals_(and_how_many_O_each_has)": "In at 2.08 Å (5 O), In at 2.16 Å (5 O), In at 2.20 Å (6 O), In at 2.28 Å (6 O)", "Bader_charge_e": -1.29, "electron's_potential_energy_over_the_mean_at_O_eV": -0.43, "atoms_within_3.5_Å_xyz": "O 0.00 0.00 0.00; In 0.86 -0.29 -1.87; In -0.17 -1.26 1.74; In -1.74 1.33 0.19; In 1.78 1.25 0.67; O -0.01 2.47 1.19; O -1.72 0.29 2.18; O 1.50 0.04 2.41; O 1.86 1.62 -1.44; O -0.94 -2.84 0.61; O 0.08 -2.17 -2.34; O -1.96 1.77 -1.86; O 1.76 -2.81 -0.09; Ga 0.08 -3.27 -0.88"}, "cell's_gap_eV": {"r²SCAN": 1.22, "HSE06": 2.31, "DD-PBE0": 3.1, "HISS": 3.22, "HSE06, relaxed": 2.38}, "calculated_static_permittivity_in_the_correction": 13.9, "charges": [{"charge": "+2", "starting_structures": "31, of which 1 went to another place or bonding", "hydrogen_is": "one H on metal and a hydroxyl", "hydrogen": [{"nearest_O_Å": 2.476, "its_metals": "In at 1.81 Å (4 O), In at 2.28 Å (5 O), In at 2.43 Å (5 O)", "other_H_Å": 3.198, "Bader_charge_e": -0.47}, {"nearest_O_Å": 0.972, "next_O_Å": 2.23, "between_those_O_Å": 3.14, "nearest_O's_metals": "In at 2.17 Å (5 O), In at 2.29 Å (5 O), In at 2.38 Å (5 O)", "other_H_Å": 3.198, "Bader_charge_e": 0.58}], "from_the_chosen_site_Å": 1.45, "film's_change": {"furthest_move": "Ga by 1.17 Å", "move_over_0.5_Å": "2 Ga, 1 In and 1 O", "bonds_broken": "2 Ga–O", "bonds_made": "2 In–O and 1 Ga–O"}, "atoms_within_3.5_Å_xyz": "O -0.29 0.34 0.88; H 1.06 0.18 -1.19; H -1.06 -0.18 1.19; In 1.28 -1.29 0.54; In -0.88 1.58 -0.80; O -0.08 -2.48 -0.52; O 1.00 2.61 0.06; O 2.64 0.25 1.26; O -2.85 0.67 -0.59; In 0.72 2.03 2.23; O -2.66 -1.72 1.04; O 1.10 -1.90 2.52; In 1.78 -0.02 -2.84; In 2.95 1.60 -0.33", "H's_wavenumbers_cm⁻¹": [3624, 1541, 912, 752, 698, 525], "formation_energy_eV": {"r²SCAN": 2.71, "HSE06": 2.88, "DD-PBE0": 3.57, "HISS": 3.79, "HSE06, relaxed": 2.94}, "of_which_the_images'_correction_in_r²SCAN_eV": 0.38, "to_add_for_a_free_energy_eV": {"for its H, against 0.05 bar of H₂": {"100 °C": 0.73}, "note": "Those two gases can't be in equilibrium together. In H₂, water sets a far lower potential for O, which wasn't calculated."}}, {"charge": "+1", "starting_structures": "2, of which 1 trapped their charge elsewhere in the film and 1 gave electrons to the conduction band", "no_form": "r²SCAN found none here, and the hybrids weren't tried."}, {"charge": "0", "starting_structures": "35", "hydrogen_is": "two H on metals", "hydrogen": [{"nearest_O_Å": 2.459, "its_metals": "In at 1.94 Å (4 O), In at 2.02 Å (4 O), In at 2.15 Å (5 O)", "other_H_Å": 2.331, "Bader_charge_e": -0.48}, {"nearest_O_Å": 2.632, "its_metals": "In at 1.82 Å (5 O), In at 1.97 Å (4 O)", "other_H_Å": 2.331, "Bader_charge_e": -0.44}], "from_the_chosen_site_Å": 0.46, "film's_change": {"furthest_move": "O by 0.84 Å", "move_over_0.5_Å": "5 O and 1 Ga", "bonds_broken": "2 In–O, 1 Ga–O and 1 Zn–O", "bonds_made": "2 In–O and 2 Ga–O"}, "atoms_within_3.5_Å_xyz": "H 0.93 -0.38 0.59; H -0.93 0.38 -0.59; In 0.82 -0.11 -1.33; In 0.00 -1.04 2.25; In -1.80 1.67 0.35; In 1.98 1.43 1.09; O 0.11 -2.00 -1.89; O 1.91 1.77 -0.97; O -1.57 0.45 2.33; O -0.76 -2.57 1.05; O 0.03 2.58 1.44; Ga 0.21 -3.12 -0.44; O 1.61 0.32 2.84; O 0.46 0.37 -3.31; O 2.78 -0.83 -1.91", "H's_wavenumbers_cm⁻¹": [1638, 1297, 934, 809, 616, 587], "formation_energy_eV": {"r²SCAN": 4.06, "HSE06": 4.04, "DD-PBE0": 4.06, "HISS": 4.44, "HSE06, relaxed": 4.01}, "to_add_for_a_free_energy_eV": {"note": "Those two gases can't be in equilibrium together. In H₂, water sets a far lower potential for O, which wasn't calculated."}}], "level_(+2/0)_from_the_conduction_edge_eV": {"r²SCAN": 0.68, "HSE06": 0.58, "DD-PBE0": 0.25, "HISS": 0.33, "HSE06, relaxed": 0.54}, "stable_charge_at_the_conduction_edge,_before_any_hop": {"r²SCAN": "+2", "HSE06": "+2", "DD-PBE0": "+2", "HISS": "+2", "HSE06, relaxed": "+2"}, "those_methods_agree_on_it": true, "formation_energy_of_this_site's_vacancy_with_no_H,_before_any_settling_elsewhere,_by_charge_eV": {"+2": {"r²SCAN": 3.83, "HSE06": 4.09, "DD-PBE0": 4.81, "HISS": 5.27, "HSE06, relaxed": 4.11}, "0": {"r²SCAN": 3.66, "HSE06": 3.41, "DD-PBE0": 3.45, "HISS": 3.87, "HSE06, relaxed": 3.4}}, "energy_of_filling_it_from_H₂,_for_each_H,_with_electrons_at_the_conduction_edge_eV": {"from charge 0 to 0": {"r²SCAN": 0.2, "HSE06": 0.31, "DD-PBE0": 0.3, "HISS": 0.29, "HSE06, relaxed": 0.31}, "from charge +2 to 0": {"r²SCAN": 0.11, "HSE06": -0.03, "DD-PBE0": -0.38, "HISS": -0.41, "HSE06, relaxed": -0.05}}, "notes": ["At charge +2, the film doesn't go back once the defect is undone, but in r²SCAN stays 0.07 eV over where it began."], "note_on_the_runs": "A run of rough relaxations has up to four, with the time of all and the steps of the longest.", "run_times": ["rough r²SCAN relaxations of a search, in our DFT code, 35 runs (168 to 169 atoms): 47 to 787 s each on 8 vCPUs (AMD EPYC, Intel Xeon).", "relaxations with a learned potential, and not DFT, 2 runs (169 atoms): 5 s each on one shared H100.", "r²SCAN relaxation and single point, in our DFT code, 5 runs (168 to 169 atoms): 202 to 284 s each on 8 vCPUs (AMD EPYC).", "single points in HSE06, DD-PBE0, HISS, with the search for lower states, in our DFT code, 3 runs (168 to 169 atoms): 38 to 47 s each on one H200.", "HSE06 relaxation and single point, in our DFT code, 3 runs (168 to 169 atoms): 25 to 26 s each on one H200.", "r²SCAN force constants by finite differences, in our DFT code, 3 runs (168 to 169 atoms): 196 to 778 s each on 8 vCPUs (AMD EPYC).", "the molecule O₂ in each method, in our DFT code (2 atoms): 46 s on one H200.", "the molecule H₂ in each method, in our DFT code (2 atoms): 46 s on one H200.", "single points in r²SCAN, HSE06, DD-PBE0, HISS, with the search for lower states, in our DFT code (168 atoms): 123 s on one H200.", "single points in HSE06, with the search for lower states, in our DFT code (168 atoms): 37 s on one H200."]}